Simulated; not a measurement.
{"formula": "YOF", "space_group": "R-3m", "property": "a dopant's or impurity's charge states, levels and formation energy", "of": {"defect": "Si on O's site"}, "series": ["Guests on O's site in YOF (R-3m)", "Si on O's site in different crystals"], "results": {"r²SCAN": {"method": {"name": "r²SCAN supercell at one k-point, searched from several starting structures in PBEsol, corrected for its size, and set against HSE06's band edges, with the energies of the states that are stable or nearly so from a larger supercell of 132 atoms", "program": "VASP 6.6.1 for the supercells and the alignment of the band edges, and our DFT code for the host's permittivities, gap in HSE06 and competing phases, with our own scripts for the search, the relaxations and the size correction", "known_error": "As it's run here, against 16 measured levels of s and p elements on a site (12 in Si or Ge), this method was 0.09 eV off on average, or 7% of the gap (34% at worst), where guessing mid-gap is 31% off. That passed our mark. It gave no value for 2 more. The tests of the method as it's run here weren't blind: the calculation, and our rules for which values count, were refined after results on those cases had been seen, though nothing was fitted to them. Formation energies were checked only for 8 interstitial 3d metals in Si, and were 0.43 eV (16%) from measured ones on average, and mostly too low.", "formation_energies": "They are VASP's, all lowered by 0.38 eV, which is our DFT code's difference from it on single points at a charge of +6, each with its own elements. That is because VASP's PAW files here are lighter. At a charge of −1 the shifted energy still lies about 0.20 eV below our DFT code's. The codes' difference can change with the guest's valence and bonds, so at another charge most of that shift may not apply."}, "values": {"host_band_gap_in_HSE06_eV": 6.64, "stable_charges": null, "transition_levels": [{"charges": "+6/+2", "above_valence_band_eV": 3.76, "below_conduction_band_eV": 2.88}, {"charges": "+2/0", "above_valence_band_eV": null, "below_conduction_band_eV": null}, {"charges": "0/-1", "above_valence_band_eV": null, "below_conduction_band_eV": null}, {"charges": "-1/-2", "above_valence_band_eV": 4.89, "below_conduction_band_eV": 1.74}, {"charges": "-2/-3", "above_valence_band_eV": 6.44, "below_conduction_band_eV": 0.2}, {"charges": "-3/-4", "above_valence_band_eV": 6.6, "below_conduction_band_eV": 0.04}], "formation_energy_with_fermi_level_at_valence_band_top_eV": {"+6": -17.24, "+5": -13.27, "+4": -9.53, "+3": -5.63, "+2": -2.21, "+1": 2.28, "0": null, "-1": 10.81, "-2": 15.71, "-3": 22.14, "-4": 28.75}, "formation_energy_with_fermi_level_in_mid_gap_eV": 2.68, "growth_for_these_energies": {"favours_the_defect": "most", "chemical_potentials_from_elements_at_0_K_eV": {"Si": -0.2, "O": -5.53}, "in_equilibrium_with": ["solid Y₃Si₅ from our own calculations", "solid YSi from the Materials Project", "solid Y₃O₂F₅ (structure by analogy)"]}, "unpaired_electrons": {"+6": 0, "+2": 0, "0": 0, "-1": 1, "-2": 0, "-3": 1, "-4": 0}}, "bader_charges": {"method": "Bader's partition of r²SCAN's density in our DFT code, on VASP's structures and spins, in units of e. They are usually much smaller than formal charges.", "by_the_cell's_charge": {"+6": {"guest": 3.3, "atom_that_it_replaces": -1.44, "nearest_neighbours": [{"element": "O", "count": 4, "mean_charge": -1.58, "in_the_perfect_crystal": -1.44}]}, "+2": {"guest": 0.56, "atom_that_it_replaces": -1.44, "nearest_neighbours": [{"element": "O", "count": 2, "mean_charge": -1.56, "in_the_perfect_crystal": -1.44}]}, "−1": {"guest": -1.38, "atom_that_it_replaces": -1.44, "nearest_neighbours": [{"element": "Y", "count": 4, "mean_charge": 2.09, "in_the_perfect_crystal": 2.29}, {"element": "O", "count": 1, "mean_charge": -1.44, "in_the_perfect_crystal": -1.44}, {"element": "F", "count": 3, "mean_charge": -0.85, "in_the_perfect_crystal": -0.85}]}, "−2": {"guest": -1.84, "atom_that_it_replaces": -1.44, "nearest_neighbours": [{"element": "Y", "count": 4, "mean_charge": 2.03, "in_the_perfect_crystal": 2.29}, {"element": "F", "count": 2, "mean_charge": -0.85, "in_the_perfect_crystal": -0.85}]}, "−3": {"guest": -1.87, "atom_that_it_replaces": -1.44, "nearest_neighbours": [{"element": "Y", "count": 4, "mean_charge": 1.95, "in_the_perfect_crystal": 2.29}, {"element": "F", "count": 3, "mean_charge": -0.85, "in_the_perfect_crystal": -0.85}]}, "−4": {"guest": -1.9, "atom_that_it_replaces": -1.44, "nearest_neighbours": [{"element": "Y", "count": 4, "mean_charge": 1.87, "in_the_perfect_crystal": 2.29}, {"element": "F", "count": 3, "mean_charge": -0.86, "in_the_perfect_crystal": -0.85}]}}}, "second_code": {"method": "Our DFT code repeated the stable states in r²SCAN as single points on VASP's structures and spins, with its own PAW files and its own energies of the elements. It then searched each for a lower electronic state, with the spin free and the atoms held. The structures, the band edges, any change in a larger supercell and any hydrogen-like estimate are taken from the first calculation, so those aren't checked.", "levels_above_valence_band": {"(+6/+2)": {"VASP_eV": 3.76, "dft_eV": 3.81, "difference_as_percent_of_the_gap": 0.7}, "(−1/−2)": {"VASP_eV": 4.89, "dft_eV": 4.87, "difference_as_percent_of_the_gap": -0.3}, "(−2/−3)": {"VASP_eV": 6.44, "dft_eV": 6.41, "difference_as_percent_of_the_gap": -0.5}, "(−3/−4)": {"VASP_eV": 6.6, "dft_eV": 6.56, "difference_as_percent_of_the_gap": -0.6}}, "formation_energy_from_the_elements_in_mid_gap": {"VASP_eV": 8.39, "dft_eV": 8.01, "difference_as_percent": -4.5}, "search_by_charge": {"+6": "It found no state more than 0.05 eV lower.", "+2": "It found no state more than 0.05 eV lower.", "−1": "It found no state more than 0.05 eV lower.", "−2": "It found no state more than 0.05 eV lower.", "−3": "It found no state more than 0.05 eV lower.", "−4": "It found no state more than 0.05 eV lower."}}, "g0w0": {"method": "Our DFT code ran G₀W₀ from r²SCAN, without spin–orbit coupling, on the host's own cell, with a k-mesh of 8×8×4, and on the defect's closed shells, with the supercell's 66 sites and one k-point. A closed shell's quasiparticle gives the level with the atoms held, and our own code corrects that for the cell's size, taking its charge as a point. VASP's energy of the relaxation that follows is added where an electron leaves, and subtracted where one arrives. A level that takes several electrons at once is the mean of its steps. These levels weren't converged in the cell's size or checked against measurements, and a d or f level can depend strongly on the functional from which G₀W₀ starts.", "host's_gap_eV": 7.62, "levels": {"(−1/−2)": {"r²SCAN's_level_as_percent_of_HSE06's_gap": 74, "G₀W₀'s_level_above_its_valence_band_eV": 5.44, "as_percent_of_its_gap": 71, "steps": [{"from_charge": -2, "to_charge": -1, "G₀W₀'s_level_with_the_atoms_held_eV": 4.41, "r²SCAN's_relaxation_energy_eV": 0.95, "change_in_a_larger_supercell_eV": 0.08}]}, "(−2/−3)": {"r²SCAN's_level_as_percent_of_HSE06's_gap": 97, "G₀W₀'s_level_above_its_valence_band_eV": 7.28, "as_percent_of_its_gap": 96, "steps": [{"from_charge": -2, "to_charge": -3, "G₀W₀'s_level_with_the_atoms_held_eV": 7.91, "r²SCAN's_relaxation_energy_eV": 0.71, "change_in_a_larger_supercell_eV": 0.09}]}}}}, "HSE06": {"method": {"name": "HSE06 supercell at one k-point, with the atoms relaxed from where r²SCAN left them after a search in PBEsol, and corrected for its size, with r²SCAN's changes of energy in a larger supercell of 132 atoms", "program": "Our DFT code, after the semilocal runs in VASP 6.6.1, with our own scripts for the search, the relaxations and the size correction", "known_error": "As it's run here, against 18 measured levels of s and p elements on a site (13 in Si or Ge), this method was 0.08 eV off on average, or 9% of the gap (36% at worst), and mostly too high, where guessing mid-gap is 32% off. That passed our mark. The tests of the method as it's run here weren't blind: the calculation, and our rules for which values count, were refined after results on those cases had been seen, though nothing was fitted to them."}, "values": {"host_band_gap_eV": 6.64, "stable_charges": null, "transition_levels": [{"charges": "+6/+2", "above_valence_band_eV": 3.91, "below_conduction_band_eV": 2.73}, {"charges": "+2/-1", "above_valence_band_eV": null, "below_conduction_band_eV": null}, {"charges": "-1/-2", "above_valence_band_eV": 4.9, "below_conduction_band_eV": 1.73}, {"charges": "-2/-3", "above_valence_band_eV": 6.5, "below_conduction_band_eV": 0.14}]}}, "DD-RSH-CAM": {"method": {"name": "DD-RSH-CAM supercell at one k-point, with the atoms relaxed from where r²SCAN left them after a search in PBEsol, and corrected for its size, with r²SCAN's changes of energy in a larger supercell of 132 atoms", "program": "Our DFT code, after the semilocal runs in VASP 6.6.1, with our own scripts for the search, the relaxations and the size correction", "known_error": "As it's run here, against 16 measured levels of s and p elements on a site (13 in Si or Ge), this method was 0.10 eV off on average, or 10% of the gap (42% at worst), and mostly too high, where guessing mid-gap is 31% off. That passed our mark. It gave no value for 2 more. The tests of the method as it's run here weren't blind: the calculation, and our rules for which values count, were refined after results on those cases had been seen, though nothing was fitted to them."}, "values": {"host_band_gap_eV": 8.52, "stable_charges": null, "transition_levels": [{"charges": "+6/+5", "above_valence_band_eV": 5.25, "below_conduction_band_eV": 3.28}, {"charges": "+5/+2", "above_valence_band_eV": 5.3, "below_conduction_band_eV": 3.22}, {"charges": "+2/-1", "above_valence_band_eV": null, "below_conduction_band_eV": null}, {"charges": "-1/-2", "above_valence_band_eV": 6.14, "below_conduction_band_eV": 2.38}, {"charges": "-2/-3", "above_valence_band_eV": 7.79, "below_conduction_band_eV": 0.74}, {"charges": "-3/-4", "above_valence_band_eV": 7.94, "below_conduction_band_eV": 0.58}], "capture_of_a_carrier": {"charge_before": 5, "captures": "hole", "zero_phonon_line_eV": 5.25, "relaxation_energy_eV": 1.44, "mean_phonon_energy_meV": 47, "huang_rhys_factor": 30.7, "classical_barrier_to_nonradiative_capture_eV": 2.53, "emission_peak_if_radiative_eV": 3.81, "emission_width_at_300_K_eV": 0.72}}}}, "formation_energy_from_the_elements_in_mid_gap": {"about": "The guest comes from its element at 0 K, and any atom that it replaces returns to its own, so no compound limits their chemical potentials. The Fermi level is in the middle of HSE06's gap, and each method has its own lowest charge there. The elements have r²SCAN's structures and magnetic orders in each method, but for weak moments and moves worth under 0.05 eV, and any change that r²SCAN found in a larger supercell is added in each. Unless it's noted otherwise, the r²SCAN and rev-vdW-DF2 values are VASP's, shifted by our DFT code's difference from it on single points in r²SCAN. The HSE06 value comes from the same code and supercells as its levels, with no dispersion forces. The rev-vdW-DF2 value comes from single points in VASP on r²SCAN's structures and spins, at each charge within 0.5 eV of the lowest in r²SCAN. HSE06's and rev-vdW-DF2's formation energies haven't been checked against measurements. The shift of VASP's values is 0.38 eV downwards.", "r²SCAN": {"program": "VASP, shifted towards our DFT code", "charge": 6, "energy_eV": 8.01}, "HSE06": {"no_value": "It isn't settled in this method."}, "rev-vdW-DF2": {"program": "VASP, shifted towards our DFT code", "charge": 6, "energy_eV": 8.78}, "agreement": {"on_the_sign": "they agree", "spread_eV": 0.77, "spread_as_percent_of_the_mean_size": 9}}, "explaining_quantities": {"about": "These are for the first supercell, and the charges that came out stable, except those whose energy is only an estimate. Each functional relaxes from the last one's structure, and stops once it's predicted to gain under 8 meV more (16 in r²SCAN, after its first step), so distances may be a few hundredths of an Å off its own minimum, or still the last one's. One k-point can split bonds that should be equal, by as much as 6% for a soft centre in a narrow gap, and so a splitting of that size doesn't show a real distortion. A guest's move off its site may be false too. Orbitals are Kohn–Sham ones at the supercell's one k-point, which misses the band edges, and count from that functional's own valence-band top with no correction for the cell's charge, so they aren't transition levels. The nearest atoms needn't all be bonded.", "host_band_edges_on_r²SCAN's_structure_with_the_mean_potentials_aligned": {"r²SCAN": {"valence_band_top_eV": 0.0, "conduction_band_bottom_eV": 5.5}, "HSE06": {"valence_band_top_eV": -0.74, "conduction_band_bottom_eV": 5.89}}, "host_static_permittivity_in_r²SCAN_principal_values": [11.8, 12.6, 12.6], "r²SCAN": {"moments_and_shares": "within VASP's atomic spheres", "nearest_atoms_of_the_replaced_atom_Å": {"Y": [2.26, 2.26, 2.26, 2.27], "F": [2.72, 2.72, 2.72], "O": [2.78, 2.78, 2.78]}, "by_charge": {"+6": {"is_settled": false, "nearest_atoms_Å": {"O": [1.62, 1.64, 1.64, 1.65, 2.65], "F": [2.6, 2.68], "Y": [2.85, 2.86, 2.89]}, "guest_off_its_site_Å": 2.42, "largest_move_of_a_host_atom_Å": 2.75, "the_cell's_moment_μB": 0, "highest_filled_orbital": {"eV": 0.02, "percent_on_the_guest": 0}, "lowest_empty_orbital": {"eV": 5.62, "percent_on_the_guest": 0}}, "+2": {"is_settled": false, "nearest_atoms_Å": {"O": [1.78, 1.78, 2.89, 2.98], "Y": [2.53, 2.71, 2.75, 2.94], "F": [2.62, 2.94]}, "guest_off_its_site_Å": 2.0, "largest_move_of_a_host_atom_Å": 0.65, "the_cell's_moment_μB": 0, "highest_filled_orbital": {"eV": 2.83, "percent_on_the_guest": 26}, "lowest_empty_orbital": {"eV": 4.92, "percent_on_the_guest": 10}}, "-1": {"is_settled": false, "nearest_atoms_Å": {"Y": [2.55, 2.58, 2.58, 2.7], "F": [2.85, 2.98, 3.01], "O": [3.06, 3.21, 3.24]}, "guest_off_its_site_Å": 0.5, "largest_move_of_a_host_atom_Å": 0.82, "the_cell's_moment_μB": 1, "moment_on_the_guest_μB": 0.24, "highest_filled_orbital": {"eV": 3.0, "percent_on_the_guest": 31}, "lowest_empty_orbital": {"eV": 4.01, "percent_on_the_guest": 30}}, "-2": {"is_settled": false, "nearest_atoms_Å": {"Y": [2.52, 2.52, 2.53, 2.7], "F": [3.01, 3.04, 3.07, 3.24], "O": [3.25, 3.29]}, "guest_off_its_site_Å": 0.62, "largest_move_of_a_host_atom_Å": 0.91, "the_cell's_moment_μB": 0, "highest_filled_orbital": {"eV": 3.32, "percent_on_the_guest": 33}, "lowest_empty_orbital": {"eV": 5.41, "percent_on_the_guest": 1}}, "-3": {"is_settled": false, "nearest_atoms_Å": {"Y": [2.53, 2.53, 2.58, 2.71], "F": [2.99, 3.07, 3.07, 3.2], "O": [3.25, 3.27]}, "guest_off_its_site_Å": 0.63, "largest_move_of_a_host_atom_Å": 0.93, "the_cell's_moment_μB": 1, "moment_on_the_guest_μB": -0.01, "highest_filled_orbital": {"eV": 4.44, "percent_on_the_guest": 1}, "lowest_empty_orbital": {"eV": 5.24, "percent_on_the_guest": 0}}, "-4": {"is_settled": false, "nearest_atoms_Å": {"Y": [2.53, 2.54, 2.58, 2.71], "F": [2.97, 3.07, 3.08, 3.19], "O": [3.23, 3.3]}, "guest_off_its_site_Å": 0.64, "largest_move_of_a_host_atom_Å": 0.95, "the_cell's_moment_μB": 0, "highest_filled_orbital": {"eV": 4.47, "percent_on_the_guest": 0}, "lowest_empty_orbital": {"eV": 5.55, "percent_on_the_guest": 1}}}}, "HSE06": {"moments_and_shares": "Hirshfeld's and Voronoi's, in our DFT code", "nearest_atoms_of_the_replaced_atom_Å": {"Y": [2.26, 2.26, 2.26, 2.26], "F": [2.72, 2.72, 2.72], "O": [2.78, 2.78, 2.78]}, "by_charge": {"+6": {"is_settled": false, "nearest_atoms_Å": {"O": [1.62, 1.64, 1.64, 1.64, 2.66], "F": [2.6, 2.68], "Y": [2.85, 2.85, 2.89]}, "guest_off_its_site_Å": 2.42, "largest_move_of_a_host_atom_Å": 2.77, "the_cell's_moment_μB": 0, "highest_filled_orbital": {"eV": 0.01, "percent_on_the_guest": 0}, "lowest_empty_orbital": {"eV": 6.77, "percent_on_the_guest": 2}}, "+2": {"is_settled": false, "nearest_atoms_Å": {"O": [1.77, 1.77, 2.88, 2.97], "Y": [2.54, 2.71, 2.75, 2.95], "F": [2.62, 2.93]}, "guest_off_its_site_Å": 2.0, "largest_move_of_a_host_atom_Å": 0.66, "the_cell's_moment_μB": 0, "highest_filled_orbital": {"eV": 3.35, "percent_on_the_guest": 40}, "lowest_empty_orbital": {"eV": 6.11, "percent_on_the_guest": 21}}, "-1": {"is_settled": false, "nearest_atoms_Å": {"Y": [2.56, 2.59, 2.59, 2.71], "F": [2.86, 2.97, 3.01], "O": [3.07, 3.22, 3.25]}, "guest_off_its_site_Å": 0.52, "largest_move_of_a_host_atom_Å": 0.82, "the_cell's_moment_μB": 1, "moment_on_the_guest_μB": 0.5, "highest_filled_orbital": {"eV": 3.48, "percent_on_the_guest": 50}, "lowest_empty_orbital": {"eV": 5.06, "percent_on_the_guest": 47}}, "-2": {"is_settled": false, "nearest_atoms_Å": {"Y": [2.53, 2.54, 2.54, 2.72], "F": [3.01, 3.04, 3.06, 3.24, 3.29], "O": [3.26]}, "guest_off_its_site_Å": 0.65, "largest_move_of_a_host_atom_Å": 0.91, "the_cell's_moment_μB": 0, "highest_filled_orbital": {"eV": 3.84, "percent_on_the_guest": 51}, "lowest_empty_orbital": {"eV": 6.47, "percent_on_the_guest": 5}}, "-3": {"is_settled": false, "nearest_atoms_Å": {"Y": [2.54, 2.55, 2.57, 2.73], "F": [2.98, 3.06, 3.06, 3.2], "O": [3.26, 3.29]}, "guest_off_its_site_Å": 0.67, "largest_move_of_a_host_atom_Å": 0.94, "the_cell's_moment_μB": 1, "moment_on_the_guest_μB": 0.0, "highest_filled_orbital": {"eV": 5.05, "percent_on_the_guest": 3}, "lowest_empty_orbital": {"eV": 6.33, "percent_on_the_guest": 3}}}}, "DD-RSH-CAM": {"moments_and_shares": "Hirshfeld's and Voronoi's, in our DFT code", "nearest_atoms_of_the_replaced_atom_Å": {"Y": [2.26, 2.26, 2.26, 2.26], "F": [2.72, 2.72, 2.72], "O": [2.77, 2.77, 2.77]}, "by_charge": {"+6": {"is_settled": false, "nearest_atoms_Å": {"O": [1.6, 1.62, 1.62, 1.62, 2.67], "F": [2.61, 2.69], "Y": [2.84, 2.85, 2.89]}, "guest_off_its_site_Å": 2.41, "largest_move_of_a_host_atom_Å": 2.78, "the_cell's_moment_μB": 0, "highest_filled_orbital": {"eV": -0.02, "percent_on_the_guest": 0}, "lowest_empty_orbital": {"eV": 8.59, "percent_on_the_guest": 2}}, "+5": {"is_settled": false, "nearest_atoms_Å": {"O": [1.61, 1.62, 1.62, 1.62, 2.66], "F": [2.59, 2.66], "Y": [2.84, 2.84, 2.86]}, "guest_off_its_site_Å": 2.36, "largest_move_of_a_host_atom_Å": 2.86, "the_cell's_moment_μB": 1, "moment_on_the_guest_μB": 0.04, "highest_filled_orbital": {"eV": 4.82, "percent_on_the_guest": 2}, "lowest_empty_orbital": {"eV": 7.92, "percent_on_the_guest": 2}}, "+2": {"is_settled": false, "nearest_atoms_Å": {"O": [1.73, 1.74, 2.92, 2.99], "Y": [2.55, 2.71, 2.74, 2.98], "F": [2.69, 2.94]}, "guest_off_its_site_Å": 1.99, "largest_move_of_a_host_atom_Å": 0.7, "the_cell's_moment_μB": 0, "highest_filled_orbital": {"eV": 4.01, "percent_on_the_guest": 41}, "lowest_empty_orbital": {"eV": 8.03, "percent_on_the_guest": 19}}, "-1": {"is_settled": false, "nearest_atoms_Å": {"Y": [2.57, 2.6, 2.6, 2.71], "F": [2.9, 3.01, 3.05], "O": [3.06, 3.22, 3.25]}, "guest_off_its_site_Å": 0.52, "largest_move_of_a_host_atom_Å": 0.85, "the_cell's_moment_μB": 1, "moment_on_the_guest_μB": 0.51, "highest_filled_orbital": {"eV": 4.05, "percent_on_the_guest": 51}, "lowest_empty_orbital": {"eV": 6.91, "percent_on_the_guest": 47}}, "-2": {"is_settled": false, "nearest_atoms_Å": {"Y": [2.56, 2.56, 2.57, 2.72], "F": [3.03, 3.07, 3.08, 3.26], "O": [3.26, 3.29]}, "guest_off_its_site_Å": 0.65, "largest_move_of_a_host_atom_Å": 0.93, "the_cell's_moment_μB": 0, "highest_filled_orbital": {"eV": 4.51, "percent_on_the_guest": 52}, "lowest_empty_orbital": {"eV": 8.34, "percent_on_the_guest": 5}}, "-3": {"is_settled": false, "nearest_atoms_Å": {"Y": [2.56, 2.57, 2.57, 2.72], "F": [3.0, 3.08, 3.1, 3.21], "O": [3.24, 3.28]}, "guest_off_its_site_Å": 0.66, "largest_move_of_a_host_atom_Å": 0.97, "the_cell's_moment_μB": 1, "moment_on_the_guest_μB": 0.0, "highest_filled_orbital": {"eV": 5.75, "percent_on_the_guest": 4}, "lowest_empty_orbital": {"eV": 8.19, "percent_on_the_guest": 4}}, "-4": {"is_settled": false, "nearest_atoms_Å": {"Y": [2.56, 2.57, 2.6, 2.72], "F": [2.99, 3.08, 3.1, 3.21], "O": [3.23, 3.3]}, "guest_off_its_site_Å": 0.66, "largest_move_of_a_host_atom_Å": 0.98, "the_cell's_moment_μB": 0, "highest_filled_orbital": {"eV": 5.77, "percent_on_the_guest": 3}, "lowest_empty_orbital": {"eV": 8.46, "percent_on_the_guest": 5}}}}}, "structure": {"host": {"relaxed_in": "r²SCAN", "relaxed_by": "our DFT code", "cell": {"a": 3.796, "c": 18.899}, "sites": [["Y", "6c", 0, 0, 0.2415], ["O", "6c", 0, 0, 0.1213], ["F", "6c", 0, 0, 0.3695]], "starting_structure": "a measured one from the Crystallography Open Database"}, "defect_in_r²SCAN": {"supercell_vectors_Å": [[7.592, -6.575, 0.0], [-7.592, -2.192, 6.3], [-1.898, -7.671, -6.3]], "the_16_nearest_atoms_from_the_guest_by_charge_Å": {"+6, not settled": [["O", 0.12, 0.06, -1.62], ["O", 0.04, 1.54, 0.56], ["O", -1.32, -0.8, 0.56], ["O", 1.34, -0.79, 0.54], ["F", -0.15, -2.42, -0.95], ["O", -2.22, 1.15, -0.89], ["F", -0.03, -0.13, 2.68], ["Y", 1.87, 1.1, 1.86], ["Y", 1.83, -1.46, -1.64], ["Y", -0.46, 2.34, -1.64], ["Y", -2.22, 1.13, 1.49], ["Y", -2.23, -1.08, -1.55], ["Y", -0.18, -2.39, 1.76], ["F", 3.3, 0.08, -2.23], ["O", 3.46, 2.05, 0.76], ["F", 1.71, 3.02, -2.37]], "+2, not settled": [["O", -1.17, 1.15, -0.67], ["O", -1.21, -0.74, 1.09], ["Y", -1.72, -0.84, -1.64], ["F", 0.77, 0.59, -2.43], ["Y", -1.25, 1.6, 1.8], ["Y", 0.73, -1.87, 1.89], ["O", 2.55, -0.85, 1.06], ["F", 0.62, 0.42, 2.84], ["Y", 2.6, -0.6, -1.25], ["O", 0.58, 2.72, 1.05], ["Y", 0.7, 2.65, -1.25], ["O", 2.59, 1.53, -0.66], ["Y", 2.4, 1.43, 1.56], ["F", -1.16, -2.88, -2.21], ["O", -3.31, -1.83, -0.67], ["O", 0.64, -3.82, 0.93]], "-1, not settled": [["Y", -0.13, -2.55, -0.07], ["Y", -2.14, 1.43, -0.01], ["Y", 2.24, 1.28, -0.05], ["Y", -0.01, 0.09, 2.7], ["F", -0.3, 2.54, -1.25], ["F", 2.53, -0.74, -1.38], ["F", -1.97, -1.82, -1.38], ["O", -0.04, -2.17, 2.16], ["O", 1.98, 1.21, 2.23], ["O", -2.0, 1.24, 2.23], ["F", -2.01, 1.0, -2.35], ["F", 0.27, -2.26, -2.41], ["F", 1.89, 1.39, -2.42], ["O", 1.89, -3.29, 0.43], ["O", -3.83, 0.04, 0.43], ["O", 1.94, 3.42, 0.45]], "-2, not settled": [["Y", -2.25, 1.12, 0.09], ["Y", 2.14, 1.34, 0.11], ["Y", 0.09, -2.53, 0.08], ["Y", -0.01, -0.02, 2.7], ["F", 0.7, 2.64, -1.27], ["F", -2.63, -0.82, -1.29], ["F", 1.96, -1.97, -1.3], ["F", 2.23, 0.83, -2.2], ["O", 0.02, -2.28, 2.32], ["O", 1.97, 1.14, 2.37], ["F", -1.93, 1.35, -2.31], ["O", -2.03, 1.09, 2.36], ["F", -0.31, -2.37, -2.28], ["O", -1.95, 3.29, 0.54], ["O", 3.85, -0.01, 0.58], ["O", -1.93, -3.36, 0.52]], "-3, not settled": [["Y", -2.28, 1.09, 0.09], ["Y", 0.05, -2.53, 0.09], ["Y", 2.17, 1.37, 0.19], ["Y", -0.08, -0.05, 2.71], ["F", 0.68, 2.62, -1.26], ["F", 1.91, -2.01, -1.3], ["F", -2.66, -0.86, -1.27], ["F", 2.22, 0.81, -2.17], ["O", 1.85, 1.08, 2.45], ["O", -0.02, -2.3, 2.33], ["F", -1.98, 1.35, -2.29], ["F", -0.35, -2.41, -2.27], ["O", -2.09, 1.07, 2.37], ["O", 3.8, -0.11, 0.57], ["O", -2.0, 3.26, 0.55], ["O", -0.05, -0.06, -3.91]], "-4, not settled": [["Y", -2.3, 1.06, 0.09], ["Y", 0.02, -2.54, 0.09], ["Y", 2.18, 1.37, 0.22], ["Y", -0.12, -0.08, 2.71], ["F", 0.67, 2.6, -1.27], ["F", 1.89, -2.04, -1.29], ["F", -2.66, -0.9, -1.26], ["F", 2.22, 0.79, -2.14], ["O", 1.78, 1.02, 2.49], ["O", -0.04, -2.33, 2.34], ["F", -2.01, 1.36, -2.27], ["O", -2.12, 1.06, 2.37], ["F", -0.36, -2.45, -2.27], ["O", 3.76, -0.16, 0.54], ["O", -2.03, 3.23, 0.54], ["O", -0.07, -0.07, -3.9]]}}}, "notes": {"on all the methods": ["Charges from +6 to −4 were calculated, in a supercell of 66 atoms whose images lie 10.0 Å apart. There, at one mean-value k-point, away from Γ, VASP relaxed 211 defect structures with PBEsol, and then, with r²SCAN, the best at each charge that the defect held. A relaxation stops, often at its first step in the second functional, once it is predicted to gain under 4 meV more in the first or 8 meV in the second (16 after its first step), and that gain is counted. One that runs out of steps may have up to 50 meV left. The size correction (after Kumagai and Oba) uses a static permittivity of 11.8 to 12.6 by axis. Of the structures in PBEsol, 132 began from random distortions, at charges of +6, +5, +4, +3, +2, +1, 0, −1, −2, −3 and −4. Where PBEsol left other forms near the best there, the lowest few were relaxed in r²SCAN too. Last, 18 in PBEsol began from the best structure of a nearby charge, which led to a lower state at a charge of +2. That stage, with its finds carried to nearby charges, lowered the first supercell's own state by 0.19 eV at +2.", "Only the nearest neighbours are listed, so longer bonds may be left out.", "Every value leaves out spin–orbit coupling, which in r²SCAN hardly changes the host's gap.", "The host was relaxed with its symmetry kept. On a coarser k-mesh that both codes took, VASP's gap with the supercell's PAW files differs from our DFT code's in HSE06 by −0.002 eV (+0.0%), and in DD-RSH-CAM by +0.013 eV (+0.2%).", "DD-RSH-CAM's share of exact exchange comes from the electronic permittivity in r²SCAN, and wasn't made self-consistent. Fitted to the screening in the random-phase approximation on r²SCAN's bands, its inverse range is 1.47 Å⁻¹.", "The search can still miss a lower structure. In 91 settled defects of a random sample, twelve further random starting structures at each charge that they held lowered the least energy at some Fermi level by over 0.1 eV in 11, in r²SCAN's first supercell. The median of those falls was 0.4 eV (17% of the gap), and the largest 1.9 eV. Counting unstable charges too, 27 of 424 states fell by over 0.1 eV. This record's values include no such further random structures.", "At a charge of +2, the search's last stage replaced its earlier state, for a gain of under 0.5 eV. That earlier state could still be the lower in a larger supercell or a hybrid.", "To scale any error here, 0.1 eV is 1.5% of this crystal's gap in HSE06. The tests and other runs of ours that the methods' notes cite mostly used earlier builds of the programs."], "on r²SCAN": ["Aligned by the mean electrostatic potential, HSE06's valence-band top lies 0.74 eV below r²SCAN's, and its conduction-band bottom 0.39 eV above r²SCAN's, whose gap is 5.50 eV with the supercell's settings. Unless it is said below, a deep level stays put while those edges move, so its depth changes by that edge's shift.", "With r²SCAN, VASP also relaxed the states that are stable or nearly so in a larger supercell, of 132 atoms whose images lie 12.8 Å apart, and corrected them likewise. That changed their energies by +0.17 eV at +6, +0.13 eV at +5, +0.35 eV at +4, −0.02 eV at +3, −0.04 eV at +2, −0.05 eV at +1, −0.02 eV at 0, −0.03 eV at −1, +0.05 eV at −2, +0.13 eV at −3 and +0.30 eV at −4. The results include those changes, while the structures and the relaxation that follows a capture are the first cell's. Any other charge takes the change of the nearest one that was repeated. Counting from the valence-band top, the first cell alone gave (+6/+4) at 3.77 eV; (+4/+2) at 3.86 eV; (+2/−1) at 4.34 eV; (−1/−2) at 4.81 eV; (−2/−3) at 6.36 eV; (−3/−4) at 6.44 eV. Not all of that is settled. A still larger cell might move (−3/−4) and the formation energy by up to as much again, either way.", "The level (+6/+2) takes more than one electron at once (negative U), and there the charge +5 lies 0.22 eV higher, +4 lies 0.19 eV higher and +3 lies 0.34 eV higher.", "Of that relaxation, 0.43 eV is the correction for the cell's size, mostly for the ions' polarisation beyond it. The motion and its forces are only those within the cell. By the forces that set off that motion, the phonons' mean energy is 56 meV. That makes the band 0.60 eV wide at half its height in the cold, and 0.68 eV at 300 K. The two states' parabolas cross 1.1 eV up, which is the classical barrier to capture without light. Any error in HSE06's gap passes into these energies. That isn't among the levels above, since the state at a charge of +3 misses being stable by 0.34 eV where it comes nearest. Stiff modes rule the phonons' mean energy, and far softer ones the atoms' motion, so that Huang–Rhys factor can't be trusted. The hole is taken from its band's edge, though by this method it first traps itself in this crystal, by 0.97 eV, which would lower the zero-phonon line by as much. In our tests of an earlier version of this method in GaN, emission peaks were 0.15 to 0.9 eV too low, or 4 to 26% of its gap.", "That near the conduction-band bottom, and at so high a charge, (−2/−3) and (−3/−4) may not lie in the gap at all, given the error of the correction for the cell's size. At a charge of +6 the correction for the cell's size is 5.3 eV. It takes the charge as a point, and hasn't been tested here at so high a charge, so what rests on that state is less sure than usual. The search stops at a charge of −4, though the defect may have room for more electrons. So a level may be missing, and the formation energy too high where the Fermi level is high.", "The closed shell at a charge of 0 came out unstable beside a stable open one, from whose structure it may not have been started. So a lower form or spin of it may have been missed, and its energy and levels aren't settled.", "These numbers aren't settled, and are only for information. The charges that came out stable are +6, +2, −1, −2, −3 and −4. With the Fermi level at the valence-band top, the formation energy came out at 6.65 eV at a charge of 0. Counted from the valence-band top, the runs put the level (+2/−1) at 4.34 eV.", "F₂ and O₂ are taken as no richer than at 1000 K and 1 bar, and all else is at 0 K. With the Fermi level less than 2.87 eV above the valence-band top its energy is below zero, so it would form until it had pushed the Fermi level back.", "The size correction reaches 5.2 eV in the first supercell, so the energy at a charge of +6, +5, +4, +3 and −4 is less sure. The level (−2/−3) lies inside r²SCAN's own conduction band, and would leave the gap if it moved with that edge to HSE06's. The level (−3/−4) lies inside r²SCAN's own conduction band, and would leave the gap if it moved with that edge to HSE06's. By this method, the last electron at a charge of −3 and −4 is bound hardly more deeply, if at all, than one that traps itself in the perfect crystal, which gains perhaps 0.66 eV with its self-interaction avoided. So it may belong or pass to the host, and those charges may not be stable. The charge −3 is stable by only 0.08 eV, which is within this method's error, so it may not be stable at all. Its structure at a charge of +6 isn't described here, and may differ by bonds that are broken or made. HSE06 often makes so wide a gap too narrow, by a few tenths of an eV or, in the widest, by over 2 eV, so levels may lie further from one edge or both than is given, and one just inside the true gap may be missed. The edges' error also passes into the formation energies of charged states, and of those with a shallow or localised carrier.", "The chemical potentials rest on energies at 0 K in r²SCAN, by our DFT code, of the elements, the host and any competing phases, each relaxed within its symmetry and searched for lower magnetic states in small cells. Those phases were picked from lists of known and predicted crystals by earlier calculations and learned potentials' estimates, so one may have been missed. Unmeasured cells that seem to be only the host with a little of the guest weren't counted.", "The potentials depend on a compound of which our lists have no measured structure. If it isn't really so stable, the defect would usually cost less.", "Between the charges −2 and −3 this Si's Bader charge changes by only 0.03 e, so the carriers that make that difference probably lie mostly on the host's atoms.", "Between the charges −3 and −4 this Si's Bader charge changes by only 0.03 e, so the carriers that make that difference probably lie mostly on the host's atoms.", "At a charge of +2 it has moved so far that it is really an interstitial beside a vacancy."], "on HSE06": ["Our DFT code then relaxed the perfect cell and eleven of the defect's structures in HSE06, on the same lattice. The perfect cell's atoms moved by up to 0.01 Å, which gained 0.02 eV, and the defect's structures were given the same moves beforehand. The valence-band top and the gap of 6.64 eV are HSE06's by our DFT code for the crystal's own cell, whose atoms were relaxed likewise, but on a k-mesh and with its symmetry kept. That hardly changed the gap.", "The study in r²SCAN has these doubts. The closed shell at a charge of 0 came out unstable beside a stable open one, from whose structure it may not have been started. So a lower form or spin of it may have been missed, and its energy and levels aren't settled. The hybrid started only from its structures, so a level beside a charge of 0 isn't settled here either.", "At each structure's end our DFT code searched for a lower electronic state, with the net spin free. The atoms were held in that search, so it can miss a state that is lower only once they have moved. For the states that count it found none more than 0.03 eV lower.", "With r²SCAN, VASP also relaxed the states that are stable or nearly so in a larger supercell, of 132 atoms whose images lie 12.8 Å apart, and corrected them likewise. That changed their energies by +0.17 eV at +6, +0.13 eV at +5, +0.35 eV at +4, −0.02 eV at +3, −0.04 eV at +2, −0.05 eV at +1, −0.02 eV at 0, −0.03 eV at −1, +0.05 eV at −2, +0.13 eV at −3 and +0.30 eV at −4. HSE06 wasn't run in that cell, and its energies at those charges are given the same changes. A still larger cell might move a level by up to as much again, either way. Any other charge takes the change of the nearest one that was repeated.", "As the Fermi level rises through the gap, the defect's charge seems to go from +6 to +2, then −1, then −2, then −3. (+6/+2) lies 3.91 eV above the valence-band top and 2.73 eV below the conduction-band bottom. It takes more than one electron at once (negative U), and there the charge +5 lies 0.16 eV higher, +4 lies 0.24 eV higher and +3 lies 0.43 eV higher. (+2/−1) isn't settled, and came out 4.44 eV above the valence-band top and 2.20 eV below the conduction-band bottom. It takes more than one electron at once (negative U), and there the charge +1 lies 0.23 eV higher and 0 lies 0.16 eV higher. (−1/−2) lies 4.90 eV above the valence-band top and 1.73 eV below the conduction-band bottom. (−2/−3) lies 6.50 eV above the valence-band top and 0.14 eV below the conduction-band bottom.", "Counting from the valence-band top, the study from r²SCAN's energies, in the same gap, has (+6/+2) at 3.76 eV; (+2/−1) at 4.34 eV; (−1/−2) at 4.90 eV; (−2/−3) at 6.44 eV; (−3/−4) at 6.60 eV. Not all of that study's levels are settled.", "The defect's own relaxation in HSE06 gained 0.03 eV at +6, 0.03 eV at +5, 0.03 eV at +4, 0.04 eV at +3, 0.03 eV at +2, 0.03 eV at +1, 0.02 eV at 0, 0.01 eV at −1, 0.02 eV at −2, 0.02 eV at −3 and 0.02 eV at −4.", "The following capture's numbers are only for information, and aren't settled, since one of its two states isn't counted as stable. At a charge of +2 the defect can capture a hole from the valence-band top, which frees 3.48 eV. The atoms then move, by 8.7 amu^½ Å in mass-weighted distance, and give 1.18 eV to phonons, so the emission peaks at 2.30 eV. Of that relaxation, 0.45 eV is the correction for the cell's size, mostly for the ions' polarisation beyond it. The motion and its forces are only those within the cell. By the forces that set off that motion, the phonons' mean energy is 57 meV, and so the Huang–Rhys factor is 21. That makes the band 0.61 eV wide at half its height in the cold, and 0.68 eV at 300 K. The two states' parabolas cross 1.1 eV up, which is the classical barrier to capture without light. Any error in HSE06's gap passes into these energies. This capture is at the level (+3/+2), 3.48 eV above the valence-band top and 3.16 eV below the conduction-band bottom. That isn't among the levels above, since the state at a charge of +3 misses being stable by 0.43 eV where it comes nearest.", "That near the conduction-band bottom, and at so high a charge, (−2/−3) may not lie in the gap at all, given the error of the correction for the cell's size. At a charge of +6 the correction for the cell's size is 4.4 eV. It takes the charge as a point, and hasn't been tested here at so high a charge, so what rests on that state is less sure than usual.", "In the study in r²SCAN, the last electron at a charge of −3 is bound hardly more deeply, if at all, than one that traps itself in the perfect crystal, which gains perhaps 0.66 eV with its self-interaction avoided. So it may belong or pass to the host, and that charge may not be stable. HSE06 often makes so wide a gap too narrow, by a few tenths of an eV or, in the widest, by over 2 eV, so levels may lie further from one edge or both than is given, and one just inside the true gap may be missed.", "At a charge of +2 and +6 it has moved so far that it is really an interstitial beside a vacancy."], "on DD-RSH-CAM": ["Our DFT code then relaxed the perfect cell and eleven of the defect's structures in DD-RSH-CAM, on the same lattice. The perfect cell's atoms moved by up to 0.01 Å, which gained 0.02 eV, and the defect's structures were given the same moves beforehand. The valence-band top and the gap of 8.52 eV are DD-RSH-CAM's by our DFT code for the crystal's own cell, whose atoms were relaxed likewise, but on a k-mesh and with its symmetry kept. That hardly changed the gap. DD-RSH-CAM's share of exact exchange falls from 100% at short range to 31% at long range, which is the inverse of the crystal's electronic permittivity, and is half way between at 0.3 Å.", "The study in r²SCAN has these doubts. The closed shell at a charge of 0 came out unstable beside a stable open one, from whose structure it may not have been started. So a lower form or spin of it may have been missed, and its energy and levels aren't settled. The hybrid started only from its structures, so a level beside a charge of 0 isn't settled here either.", "At each structure's end our DFT code searched for a lower electronic state, with the net spin free. The atoms were held in that search, so it can miss a state that is lower only once they have moved. For the states that count it found none more than 0.03 eV lower.", "With r²SCAN, VASP also relaxed the states that are stable or nearly so in a larger supercell, of 132 atoms whose images lie 12.8 Å apart, and corrected them likewise. That changed their energies by +0.17 eV at +6, +0.13 eV at +5, +0.35 eV at +4, −0.02 eV at +3, −0.04 eV at +2, −0.05 eV at +1, −0.02 eV at 0, −0.03 eV at −1, +0.05 eV at −2, +0.13 eV at −3 and +0.30 eV at −4. DD-RSH-CAM wasn't run in that cell, and its energies at those charges are given the same changes. A still larger cell might move a level by up to as much again, either way. Any other charge takes the change of the nearest one that was repeated.", "As the Fermi level rises through the gap, the defect's charge seems to go from +6 to +5, then +2, then −1, then −2, then −3, then −4. (+6/+5) lies 5.25 eV above the valence-band top and 3.28 eV below the conduction-band bottom. (+5/+2) lies 5.30 eV above the valence-band top and 3.22 eV below the conduction-band bottom. It takes more than one electron at once (negative U), and there the charge +4 lies 0.36 eV higher and +3 lies 0.56 eV higher. (+2/−1) isn't settled, and came out 5.65 eV above the valence-band top and 2.87 eV below the conduction-band bottom. It takes more than one electron at once (negative U), and there the charge +1 lies 0.38 eV higher and 0 lies 0.28 eV higher. (−1/−2) lies 6.14 eV above the valence-band top and 2.38 eV below the conduction-band bottom. (−2/−3) lies 7.79 eV above the valence-band top and 0.74 eV below the conduction-band bottom. (−3/−4) lies 7.94 eV above the valence-band top and 0.58 eV below the conduction-band bottom.", "Counting from the valence-band top, the study from r²SCAN's energies, in HSE06's gap of 6.6 eV, has (+6/+2) at 3.76 eV; (+2/−1) at 4.34 eV; (−1/−2) at 4.90 eV; (−2/−3) at 6.44 eV; (−3/−4) at 6.60 eV. That puts (+6/+2) 2.88 eV, (+2/−1) 2.30 eV, (−1/−2) 1.74 eV, (−2/−3) 0.20 eV and (−3/−4) 0.04 eV below HSE06's conduction-band bottom. Not all of that study's levels are settled.", "The defect's own relaxation in DD-RSH-CAM gained 0.09 eV at +6, 0.09 eV at +5, 0.11 eV at +4, 0.11 eV at +3, 0.10 eV at +2, 0.07 eV at +1, 0.05 eV at 0, 0.05 eV at −1, 0.05 eV at −2, 0.05 eV at −3 and 0.06 eV at −4.", "At a charge of +5 the defect can capture a hole from the valence-band top, which frees 5.25 eV. The atoms then move, by 4.1 amu^½ Å in mass-weighted distance, and give 1.44 eV to phonons, so the emission peaks at 3.81 eV. Of that relaxation, 0.20 eV is the correction for the cell's size, mostly for the ions' polarisation beyond it. The motion and its forces are only those within the cell. By the forces that set off that motion, the phonons' mean energy is 47 meV, and so the Huang–Rhys factor is 31. That makes the band 0.61 eV wide at half its height in the cold, and 0.72 eV at 300 K. The two states' parabolas cross 2.5 eV up, which is the classical barrier to capture without light. Any error in DD-RSH-CAM's gap passes into these energies. Stiff modes rule the phonons' mean energy, so the Huang–Rhys factor is a lower bound. This hybrid's light, as it's calculated here, wasn't checked against measurement.", "At a charge of +6 the correction for the cell's size is 4.4 eV. It takes the charge as a point, and hasn't been tested here at so high a charge, so what rests on that state is less sure than usual. The search stops at a charge of −4, though the defect may have room for more electrons. So a level may be missing where the Fermi level is high.", "The charge −3 is stable by only 0.08 eV, which is within this method's error, so it may not be stable at all. In the study in r²SCAN, the last electron at a charge of −3 and −4 is bound hardly more deeply, if at all, than one that traps itself in the perfect crystal, which gains perhaps 0.66 eV with its self-interaction avoided. So it may belong or pass to the host, and those charges may not be stable. In our tests on oxides of Zn, Cd or main-group metals, DD-RSH-CAM's gap was usually wider than the measured one, in nine of them by 0.7 eV on average. So this gap may be too wide, and levels may lie nearer one edge or both than is given.", "At a charge of +2 it has moved so far that it is really an interstitial beside a vacancy."]}, "run_times": ["HSE06 single point, with a search for lower states, in our DFT code, 2 runs (66 atoms): 251 to 294 s each on 8 vCPUs (AMD EPYC).", "HSE06 relaxation, with a search for lower states, in our DFT code, 12 runs (66 atoms): 174 to 2,073 s each on 8 vCPUs (AMD EPYC, Intel Xeon).", "HSE06 band edges of the host in our DFT code (6 atoms): 12 s on 16 vCPUs (AMD EPYC).", "HSE06 relaxation of the host's own cell in our DFT code (6 atoms): 43 s on 8 vCPUs (AMD EPYC).", "HSE06 band edges of the host in our DFT code (6 atoms): 22 s on 8 vCPUs (AMD EPYC).", "DD-RSH-CAM single point, with a search for lower states, in our DFT code, 2 runs (66 atoms): 175 to 415 s each on 8 vCPUs (AMD EPYC).", "DD-RSH-CAM relaxation, with a search for lower states, in our DFT code, 12 runs (66 atoms): 368 to 4,220 s each on 8 vCPUs (AMD EPYC, Intel Xeon).", "DD-RSH-CAM band edges of the host in our DFT code (6 atoms): 27 s on 16 vCPUs (AMD EPYC).", "DD-RSH-CAM relaxation of the host's own cell in our DFT code (6 atoms): 59 s on 8 vCPUs (AMD EPYC).", "DD-RSH-CAM band edges of the host in our DFT code (6 atoms): 104 s on 8 vCPUs (Intel Xeon).", "HSE06 single point of a reference in our DFT code, 2 runs (2 atoms): 10 to 11 s each on 8 vCPUs (AMD EPYC).", "r²SCAN single point, with a search for lower states, in our DFT code, 7 runs (66 atoms): 31 to 265 s each on 8 vCPUs (AMD EPYC, Intel Xeon).", "r²SCAN single point of a reference in our DFT code, 2 runs (2 atoms): 2 to 12 s each on 8 vCPUs (AMD EPYC).", "G₀W₀ of the host in our DFT code (6 atoms): 42 s on 16 vCPUs (AMD EPYC).", "G₀W₀ of a doped supercell in our DFT code, 3 runs (66 atoms): 82 to 431 s each on 16 vCPUs (Intel Xeon)."]}